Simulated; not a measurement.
{"material": "amorphous SiO₂/largely crystalline HfO₂ with an oxide layer of 75% Ta and 25% Li", "family": "dipole layers between amorphous silica and largely crystalline hafnia", "design": {"dopant": "Li", "codopant": "Ta", "share": 75}, "added_cations_1e14_per_cm2": {"Li": 1.81, "Ta": 5.44}, "method": "Learned potentials made this structure. NEP89 quenched the two films, and PET-MAD relaxed them, and then, with every mass set to 25 u, melted the middle of the stack at 5000 K, held it at 3200 K for 4.5 ps, cooled it to 1400 K in 9 ps and then to 100 K, and relaxed it. r²SCAN at 500 eV (PAW, Γ point, dipole correction) then relaxed it for up to 12 steps, towards 0.12 eV/Å. Atoms tagged 0 stayed where the potentials put them, and those tagged 2 moved as one body. The undoped stacks' and crystalline oxides' values were calculated beforehand in the DFT code, with the same PAW files. A threshold shift is the vacuum step of a blank, which is the same stack with a layer of HfO₂, less this stack's.", "check_against_measurements": "This method missed its check: for six elements, differences between mean shifts were 0.32 V off, where 0.25 was allowed and predicting no change gives 0.44. That supports a large change's direction, and not its size. The other quantities are unchecked. No measured shift was compared for Li.", "limits": "There is no silicon channel, gate metal or fixed charge, and the layer was put at the interface by hand. The potentials have no explicit long-range electrostatics. PET-MAD's energies favour large dipoles more than r²SCAN's do, so it probably exaggerates differences between layers. The slab's free faces can set its gap. The melt's height is fixed by an assumed volume for each oxide, which the added thickness mostly repeats.", "note": "This is one small glass. Its step scatters from glass to glass by 0.6 to 1.2 V, depending on the layer, so only the mean of many is a prediction. A state's shares are as the DFT code divides it among the atoms, and another division would give other shares.", "zero_of_the_shifts": "The blank only adds HfO₂ to HfO₂, which should shift nothing, yet its vacuum step lies 0.26 ± 0.05 V from that of the stack with no layer, for an unknown cause. So the zero of these shifts is unsure by about that much, and those from the blank were mostly more negative than the measured ones.", "threshold_shift_of_all_cells_V": {"mean": -0.517, "standard_error": 0.08, "cells": 126, "mean_from_the_stack_with_no_layer": -0.257}, "r2SCAN": {"vacuum_step_hafnia_less_silica_eV": -1.094, "slab_gap_eV": 3.513, "highest_filled_state_shares": {"O": 0.93, "Si": 0.06, "Hf": 0.0, "Ta": 0.0, "Li": 0.02}, "lowest_empty_state_shares": {"O": 0.46, "Si": 0.0, "Hf": 0.53, "Ta": 0.01, "Li": 0.0}, "threshold_shift_V": 0.067, "largest_force_left_eV_per_angstrom": 1.059, "dopants": {"Li": {"effective_coordination_number": 2.56, "oxygen_bond_angstrom": 1.949, "share_of_its_oxygens_on_Si": 0.83, "share_of_its_oxygens_on_Hf": 0.33}, "Ta": {"effective_coordination_number": 4.85, "oxygen_bond_angstrom": 1.931, "share_of_its_oxygens_on_Si": 0.27, "share_of_its_oxygens_on_Hf": 0.65}}, "Si_O_Si_bridges": 40, "oxygens_on_one_Si": 16, "O_O_bonds": 0}, "structure_from_the_learned_potentials": {"cell_angstrom": [10.5, 10.5, 29.0], "elements": "O Si O Si O O O O O O Si O Si O O O O Si O Si O O O Si O O Si O O O O Si Si Si O O Si O Si O O O O O O O Si Si Si O Si O Si Si O Si O O O O Si O Si Si O O O O O O Si O O Hf O O O O O O O Hf O O Hf O O Hf Hf Hf Hf O O O O O Hf O O O O O Hf O Hf Hf Hf O Hf O Hf Hf O O O Hf O Hf Hf O O O O Hf O O O O O O Hf O O Hf O O Hf O O Hf Hf O O O O Ta O O O O O O O O O Li Ta O O Ta Ta O O Ta O Ta Li O", "tags": "100011000101101101011011100110011111000111001110001001111000010000000100112112122211122211122211212112212121122112112112212212222112221121122211111111111111111111111111", "positions_angstrom": [[1.121, 3.571, 9.997], [8.499, 0.38, 6.41], [6.005, 5.307, 8.002], [9.253, 5.872, 6.945], [8.285, 1.862, 11.574], [7.049, 3.611, 9.809], [2.183, 1.842, 8.19], [8.112, 10.235, 7.853], [0.698, 2.908, 6.27], [6.525, 9.011, 9.411], [9.8, 2.844, 7.117], [9.698, 5.392, 10.334], [0.984, 1.994, 9.355], [5.594, 0.103, 7.383], [3.382, 1.571, 11.745], [9.515, 0.223, 13.564], [1.512, 9.627, 7.859], [7.105, 8.652, 10.871], [10.091, 1.973, 8.454], [9.338, 6.884, 9.803], [4.457, 3.687, 9.912], [7.318, 10.379, 5.398], [6.558, 1.052, 9.7], [4.192, 3.007, 11.413], [5.574, 9.043, 15.019], [7.854, 5.862, 6.112], [1.434, 7.113, 6.096], [2.695, 3.308, 17.052], [2.651, 8.27, 9.856], [1.994, 0.681, 5.83], [9.397, 4.352, 7.483], [1.488, 7.718, 10.897], [3.323, 0.763, 13.221], [10.096, 4.199, 14.004], [1.607, 8.8, 12.094], [5.847, 8.233, 11.74], [5.011, 2.874, 6.195], [5.503, 6.865, 5.895], [4.252, 7.87, 5.902], [8.054, 7.316, 10.721], [1.615, 6.062, 11.151], [0.981, 0.897, 10.442], [9.069, 6.907, 8.208], [4.816, 9.271, 5.186], [0.053, 7.88, 10.161], [6.373, 6.795, 13.887], [6.968, 2.251, 10.716], [2.5, 8.381, 8.251], [2.096, 2.129, 6.586], [8.59, 2.023, 6.387], [2.208, 2.134, 18.004], [5.71, 4.23, 5.614], [5.738, 3.947, 8.878], [0.562, 4.746, 10.918], [0.35, 4.311, 12.48], [8.29, 0.561, 12.607], [3.279, 5.317, 15.137], [1.685, 7.072, 7.715], [0.053, 6.23, 5.977], [9.991, 10.393, 6.104], [1.025, 9.971, 6.329], [5.758, 2.575, 11.829], [6.66, 10.376, 8.565], [6.28, 5.552, 6.401], [3.852, 8.416, 7.369], [5.303, 1.534, 5.313], [3.381, 3.003, 6.161], [5.571, 2.79, 7.739], [1.128, 8.597, 5.501], [8.776, 5.114, 14.089], [5.718, 0.02, 5.76], [2.946, 6.941, 5.41], [6.685, 0.918, 18.875], [10.424, 0.907, 15.214], [6.508, 9.249, 21.994], [0.294, 4.532, 17.462], [9.139, 1.175, 16.803], [6.506, 4.002, 21.995], [9.916, 2.671, 14.486], [8.259, 3.676, 23.806], [8.258, 8.928, 23.806], [4.756, 5.117, 22.288], [6.286, 1.813, 16.22], [1.069, 2.519, 19.14], [10.243, 4.324, 19.284], [10.007, 9.25, 21.99], [1.265, 1.234, 23.753], [8.257, 10.365, 22.28], [10.241, 0.937, 18.627], [5.245, 1.794, 19.803], [7.106, 5.733, 15.465], [10.01, 1.276, 21.799], [4.759, 1.234, 23.753], [3.005, 4.004, 21.996], [6.311, 3.999, 14.558], [1.698, 7.951, 19.753], [4.759, 10.364, 22.281], [4.328, 7.998, 19.586], [1.256, 3.674, 23.813], [1.334, 5.17, 20.17], [7.449, 4.563, 17.27], [6.508, 6.527, 21.804], [3.007, 7.78, 23.385], [1.236, 1.081, 17.146], [3.007, 2.527, 23.38], [2.413, 5.407, 13.382], [10.008, 2.53, 23.381], [4.051, 9.85, 12.93], [3.108, 6.374, 19.712], [1.253, 8.927, 23.807], [1.257, 5.115, 22.288], [10.202, 8.43, 19.911], [10.062, 9.358, 18.062], [3.01, 1.28, 21.793], [3.461, 1.395, 18.765], [6.493, 9.132, 19.51], [4.753, 3.674, 23.809], [7.497, 2.47, 17.7], [2.995, 9.534, 19.338], [10.011, 3.999, 21.994], [8.25, 1.237, 23.75], [8.35, 4.96, 20.08], [1.264, 6.487, 23.757], [1.256, 10.366, 22.28], [7.063, 7.323, 19.13], [3.012, 6.53, 21.801], [3.006, 9.255, 21.998], [10.007, 6.526, 21.803], [8.259, 6.486, 23.759], [8.542, 7.108, 16.055], [6.67, 5.416, 19.12], [6.506, 1.277, 21.794], [4.759, 8.924, 23.806], [6.508, 7.778, 23.385], [3.048, 5.937, 17.809], [9.872, 6.909, 18.623], [10.008, 7.782, 23.382], [3.228, 9.192, 17.453], [9.051, 2.53, 19.042], [6.506, 2.529, 23.378], [8.259, 5.116, 22.286], [4.758, 6.484, 23.763], [8.413, 9.68, 20.133], [4.818, 5.298, 20.123], [6.048, 3.337, 18.929], [4.775, 8.371, 16.559], [4.144, 1.753, 14.23], [5.967, 9.289, 17.617], [3.676, 6.891, 12.827], [1.048, 6.853, 16.414], [7.051, 0.948, 13.613], [3.237, 8.278, 14.965], [7.935, 9.788, 11.656], [0.297, 9.226, 15.414], [1.877, 0.381, 13.944], [7.832, 6.19, 12.689], [4.962, 8.092, 13.392], [3.48, 4.068, 12.359], [0.988, 10.293, 20.01], [10.044, 7.752, 16.89], [1.994, 5.064, 16.534], [5.604, 6.656, 16.607], [0.952, 4.633, 14.802], [1.631, 8.664, 14.11], [4.798, 10.301, 20.216], [5.957, 2.206, 14.477], [2.266, 10.344, 10.927], [1.033, 6.99, 13.731]]}, "structure_after_r2SCAN": {"cell_angstrom": [10.5, 10.5, 29.0], "elements": "O Si O Si O O O O O O Si O Si O O O O Si O Si O O O Si O O Si O O O O Si Si Si O O Si O Si O O O O O O O Si Si Si O Si O Si Si O Si O O O O Si O Si Si O O O O O O Si O O Hf O O O O O O O Hf O O Hf O O Hf Hf Hf Hf O O O O O Hf O O O O O Hf O Hf Hf Hf O Hf O Hf Hf O O O Hf O Hf Hf O O O O Hf O O O O O O Hf O O Hf O O Hf O O Hf Hf O O O O Ta O O O O O O O O O Li Ta O O Ta Ta O O Ta O Ta Li O", "tags": "100011000101101101011011100110011111000111001110001001111000010000000100112112122211122211122211212112212121122112112112212212222112221121122211111111111111111111111111", "positions_angstrom": [[1.142, 3.738, 9.741], [8.499, 0.38, 6.41], [6.005, 5.307, 8.002], [9.253, 5.872, 6.945], [8.527, 1.982, 11.396], [7.107, 3.656, 9.742], [2.183, 1.842, 8.19], [8.112, 10.235, 7.853], [0.698, 2.908, 6.27], [6.491, 9.031, 9.446], [9.8, 2.844, 7.117], [9.718, 5.467, 10.438], [0.994, 2.098, 9.331], [5.594, 0.103, 7.383], [3.687, 1.337, 11.683], [9.862, 0.299, 13.329], [1.512, 9.627, 7.859], [7.275, 8.797, 10.858], [10.091, 1.973, 8.454], [9.369, 6.928, 9.801], [4.508, 3.598, 9.903], [7.318, 10.379, 5.398], [6.631, 1.083, 9.668], [4.363, 2.835, 11.361], [5.924, 8.612, 15.087], [7.854, 5.862, 6.112], [1.434, 7.113, 6.096], [3.261, 3.455, 17.046], [2.723, 8.292, 9.825], [1.994, 0.681, 5.83], [9.397, 4.352, 7.483], [1.554, 7.769, 10.855], [3.577, 0.709, 13.234], [10.486, 4.168, 13.878], [1.715, 8.88, 12.008], [6.183, 8.717, 12.013], [5.011, 2.874, 6.195], [5.503, 6.865, 5.895], [4.252, 7.87, 5.902], [8.068, 7.362, 10.69], [1.727, 6.107, 11.012], [1.017, 1.169, 10.569], [9.069, 6.907, 8.208], [4.816, 9.271, 5.186], [0.102, 7.913, 10.136], [6.679, 6.541, 13.663], [7.134, 2.286, 10.627], [2.5, 8.381, 8.251], [2.096, 2.129, 6.586], [8.59, 2.023, 6.387], [2.657, 2.175, 17.806], [5.71, 4.23, 5.614], [5.738, 3.947, 8.878], [0.667, 4.813, 10.815], [0.642, 4.233, 12.335], [8.651, 0.613, 12.35], [3.743, 5.088, 14.839], [1.685, 7.072, 7.715], [0.053, 6.23, 5.977], [9.991, 10.393, 6.104], [1.025, 9.971, 6.329], [5.954, 2.555, 11.787], [6.66, 10.376, 8.565], [6.28, 5.552, 6.401], [3.852, 8.416, 7.369], [5.303, 1.534, 5.313], [3.381, 3.003, 6.161], [5.571, 2.79, 7.739], [1.128, 8.597, 5.501], [9.193, 5.123, 13.902], [5.718, 0.02, 5.76], [2.946, 6.941, 5.41], [7.223, 0.939, 18.524], [10.802, 0.871, 15.0], [7.139, 9.298, 21.59], [0.824, 4.465, 17.17], [9.577, 1.083, 16.674], [7.137, 4.052, 21.591], [10.219, 2.69, 14.436], [8.89, 3.726, 23.402], [8.889, 8.977, 23.403], [5.387, 5.166, 21.885], [6.798, 1.733, 15.997], [1.559, 2.523, 18.982], [10.743, 4.335, 18.99], [10.638, 9.3, 21.587], [1.896, 1.283, 23.35], [8.888, 10.415, 21.877], [10.682, 0.911, 18.499], [5.779, 1.846, 19.408], [7.625, 5.632, 15.278], [10.641, 1.325, 21.396], [5.39, 1.283, 23.349], [3.635, 4.053, 21.592], [6.819, 3.891, 14.328], [2.286, 7.96, 19.449], [5.389, 10.414, 21.878], [4.846, 7.974, 18.928], [1.886, 3.724, 23.41], [1.947, 5.192, 19.761], [8.162, 4.489, 16.93], [7.138, 6.576, 21.4], [3.638, 7.83, 22.982], [1.676, 1.184, 16.92], [3.637, 2.577, 22.977], [2.764, 5.406, 13.153], [10.638, 2.579, 22.978], [3.961, 9.638, 13.172], [3.636, 6.344, 19.3], [1.884, 8.977, 23.404], [1.888, 5.164, 21.884], [10.826, 8.366, 19.57], [10.67, 9.316, 17.772], [3.64, 1.33, 21.39], [3.947, 1.376, 18.474], [7.188, 9.298, 19.125], [5.384, 3.724, 23.406], [8.086, 2.463, 17.368], [3.54, 9.615, 19.006], [10.641, 4.049, 21.591], [8.881, 1.287, 23.347], [8.898, 5.035, 19.697], [1.894, 6.536, 23.354], [1.887, 10.416, 21.876], [7.793, 7.476, 18.933], [3.643, 6.58, 21.397], [3.636, 9.304, 21.595], [10.638, 6.575, 21.4], [8.89, 6.535, 23.355], [8.974, 7.101, 15.802], [7.196, 5.58, 18.656], [7.136, 1.326, 21.391], [5.389, 8.973, 23.403], [7.139, 7.827, 22.982], [3.666, 6.275, 17.289], [10.446, 6.861, 18.299], [10.638, 7.832, 22.979], [3.633, 9.297, 17.114], [9.553, 2.568, 18.806], [7.136, 2.578, 22.975], [8.89, 5.165, 21.882], [5.388, 6.533, 23.359], [9.141, 9.974, 19.702], [5.391, 5.384, 19.712], [6.593, 3.389, 18.592], [5.089, 8.044, 16.71], [4.51, 1.664, 14.15], [6.418, 9.212, 17.34], [4.037, 6.784, 12.566], [1.48, 6.787, 16.135], [7.365, 0.863, 13.34], [3.656, 7.855, 14.895], [8.381, 9.896, 11.296], [0.766, 9.198, 15.184], [2.105, 0.566, 13.901], [8.106, 5.96, 12.42], [5.306, 7.854, 13.449], [3.554, 3.839, 12.257], [1.623, 10.314, 19.685], [10.513, 7.76, 16.572], [2.484, 5.085, 16.274], [6.332, 6.385, 16.816], [1.369, 4.611, 14.617], [2.179, 8.622, 13.957], [5.399, 10.28, 19.825], [6.347, 2.125, 14.292], [2.227, 10.495, 10.967], [1.45, 6.996, 13.544]]}, "run_times": ["melt and quench of 2 cells with the learned potential PET-MAD, 64 runs (168 atoms): 2,199 to 11,601 s each on 4 vCPUs (AMD EPYC, Intel Xeon).", "r²SCAN relaxation, 127 runs (168 atoms): 124 to 690 s each on 16 vCPUs (AMD EPYC, Intel Xeon).", "HSE06 single point, 4 runs (168 atoms): 436 to 1,161 s each on 16 vCPUs (AMD EPYC, Intel Xeon)."]}